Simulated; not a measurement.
{"formula": "La2CuSe", "space_group": "Cmcm", "property": "electric field gradients and quadrupole couplings", "method": {"name": "r²SCAN+rVV10", "program": "dft", "known_error": "In our tests on 74 crystals, 83 quadrupole couplings of various elements lay typically 10% from the measured ones, and within 25% four times in five, though small ones can be far off."}, "notes": ["The gradients are for atoms at rest. Vzz is the tensor's principal value of largest size. A coupling is the size of eQVzz/h, for the isotope's tabulated quadrupole moment Q (Stone, IAEA, INDC(NDS)-0833, 2021). A site's number counts its element's sites in the structure's order."], "caution": "Some of these results are doubtful; see the notes after them.", "structure": {"cell": {"a": 4.102, "b": 23.912, "c": 4.403}, "sites": [["La", "4c", 0, 0.0636, 0.25], ["La", "4c", 0, 0.3167, 0.25], ["Cu", "4c", 0, 0.4668, 0.25], ["Se", "4c", 0, 0.1906, 0.25]], "relaxed_in": "r²SCAN+rVV10", "starting_structure": "a calculated one from the Alexandria database"}, "values": {"sites": {"La1": {"Vzz_1e21_V_per_m2": -0.55, "asymmetry": 0.26, "isotope": "139La", "quadrupole_coupling_size_MHz": 2.74, "highest_NQR_line_MHz": 0.582}, "La2": {"Vzz_1e21_V_per_m2": -1.49, "asymmetry": 0.12, "isotope": "139La", "quadrupole_coupling_size_MHz": 7.41, "highest_NQR_line_MHz": 1.58}, "Cu": {"Vzz_1e21_V_per_m2": 5.75, "asymmetry": 0.0, "Vzz_axis": "along a", "isotope": "63Cu", "quadrupole_coupling_size_MHz": 30.6, "highest_NQR_line_MHz": 15.3}, "Se": {"Vzz_1e21_V_per_m2": -0.99, "asymmetry": 0.16}}}, "ground_state": {"method": "r²SCAN+rVV10", "program": "dft", "energy_above_hull_meV_per_atom": 64, "magnetic_order": "none"}, "notes_on_the_results": {"notes": ["By Löwdin's projections, Cu's d orbitals hold 9.69 electrons, and dxy + dx²−y² − (dxz + dyz)/2 − dz² is +0.01, with z along the axis of Vzz. These counts move charge from anions to cations, so they compare only between sites with like neighbours, and to about 0.03 electron. A positive imbalance makes Vzz more positive, but uneven p orbitals, which aren't counted, often outweigh it.", "At La1, La2 and Se, a coarser mesh of k-points may change the gradient by up to a quarter, or by 0.04 × 10²¹ V/m² where it is small."]}, "run_times": {"this_property": ["r²SCAN+rVV10 single point with electric field gradients, 2 runs (8 atoms): 22 s (880 k-points) and 56 s (1,920 k-points) on 16 vCPUs (AMD EPYC).", "r²SCAN+rVV10 single point (8 atoms, 480 k-points): 17 s on 16 vCPUs (AMD EPYC).", "Together these used 25 vCPU-minutes."]}}